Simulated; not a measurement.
{"formula": "Pb4V2O4(Se2O5)(SeO3)4", "space_group": "Fdd2", "property": "each d shell's own U and V, and the gap and moments with them", "method": {"name": "linear response for U and V in r²SCAN, starting from the crystal as relaxed in r²SCAN", "program": "dft", "settings": {"element": "V"}, "run_in": "r²SCAN+U+V", "as_run": ["The DFT code calculated U and V by linear response in r²SCAN, without spin and with no atom moved, and repeated that until they were self-consistent."], "by_quantity": ["band gap: r²SCAN with its own U and V"], "in_general": "U, the repulsion within a d shell, and V, that with the ligands' p shells, come from their occupations' response to shifted levels, self-consistently in r²SCAN, on the ground state's structure and magnetic order. A U belongs to its functional and orbitals, here the 2+ ions'. Gaps missed measured ones by 0.4 eV on average in chlorides, bromides and chalcogenides, and 1 in oxides. MnF₂'s is over 3 eV too narrow. The DFT code calculates the states, their responses and each U and V. Our own scripts take means, gaps and orbitals' shares from its outputs, and the middle of any V that it gives only as a range.", "caveats": ["U and V are calculated, but the orbitals on which they act were chosen here partly for giving gaps nearer to some measured ones, perhaps including this crystal's."]}, "notes": ["The DFT code calculated U and V by linear response in r²SCAN, without spin and with no atom moved, and repeated that until they were self-consistent."], "values": {"mean_U_by_linear_response_in_r²SCAN_in_eV": 6.84, "mean_V_to_the_ligands_by_linear_response_in_r²SCAN_in_eV": 1.44, "band_gap_by_r²SCAN+U+V_in_eV": 3.57, "band_gap_by_r²SCAN+U_with_its_own_U_and_no_V_in_eV": 3.23, "largest_moment_of_an_atom_by_r²SCAN+U+V_in_μB": 0}, "structure": {"cell": {"a": 12.318, "b": 25.007, "c": 13.1}, "sites": [["Pb", "16b", 0.1047, 0.2106, 0], ["Pb", "16b", 0.1172, 0.1306, 0.7175], ["V", "16b", 0.11, 0.1324, 0.2564], ["Se", "16b", 0.0972, 0.0599, 0.9587], ["Se", "16b", 0.1075, 0.4495, 0.7252], ["Se", "16b", 0.1188, 0.0292, 0.5074], ["O", "8a", 0, 0, 0.4443], ["O", "16b", 0.0146, 0.4268, 0.5337], ["O", "16b", 0.0281, 0.404, 0.7908], ["O", "16b", 0.0458, 0.208, 0.5627], ["O", "16b", 0.046, 0.0582, 0.8387], ["O", "16b", 0.0598, 0.0564, 0.6112], ["O", "16b", 0.0636, 0.1671, 0.1602], ["O", "16b", 0.0692, 0.2251, 0.8038], ["O", "16b", 0.0723, 0.1563, 0.3949], ["O", "16b", 0.0737, 0.3296, 0.4644], ["O", "16b", 0.0858, 0.3698, 0.205]], "relaxed_in": "r²SCAN", "starting_structure": "a measured one from the Crystallography Open Database"}, "notes_on_the_results": {"notes": ["U: V 6.84 eV. V: V–O 1.57 eV at 1.63 Å and 1.40 eV at 1.98 Å, with 1.25 to 1.54 eV at lengths between.", "Raising the d levels of one V atom drives electrons out of its shell at 0.445 per eV with the potential held, and at 0.117 once the other electrons have responded. U is roughly the difference of those two rates' reciprocals.", "Occupations of the natural d orbitals, out of 1: V, 2.97 electrons, 0.38, 0.35, 0.29, 0.25, 0.20 of each spin.", "Band gap: U and V give 3.57 eV, the same U alone gives 3.23 eV, and plain r²SCAN gives 2.55 eV.", "Within 0.3 eV of the k-mesh's band edges, the valence band is 70% O p, 10% Se p and 19% other orbitals, and the conduction band 41% V d, 27% Se p, 17% O p and 15% other orbitals. Here d is counted on the 2+ ions' orbitals, and the other orbitals are all the rest, such as s bands and the other cations' empty shells."]}, "run_times": {"this_calculation": ["r²SCAN+U+V self-consistent Hubbard parameters by DFPT with ground states and bands (66 atoms, 2 k-points, 2-point q-mesh): 30 min on 60 vCPUs (AMD EPYC)."]}}